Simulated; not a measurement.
{"material": "amorphous Si₅₈Ca₄₂ oxynitride with 18% N", "nominal_atomic_percent": {"Ca": 17.15, "N": 10.65, "O": 48.52, "Si": 23.68}, "how_its_cells_were_made": "The learned potential PET-MAD-S 1.6 cooled 6 melts of about 100 atoms (starting temperature 3700 to 4200 K) at 82 to 93 K/ps, with its pressure corrected to DFT's, to 45% of their starting temperature, and then to 300 K in a few ps. VASP, in r²SCAN+rVV10 without spin, then relaxed each glass's atoms and volume at 0 K. Springs kept the hot anions from pairing. So fast a quench leaves more disorder than a real glass has, and the composition may really crystallise or unmix.", "cell": "Number 2 of 6. One cell's values scatter about the glass's.", "atoms_in_the_cell": {"Ca": 16, "N": 10, "O": 47, "Si": 23}, "structure": {"method": "A learned potential's quench, last relaxed in r²SCAN+rVV10 by our DFT code.", "cubic_cell_side_angstrom": 10.984, "positions_angstrom": {"Ca": [[0.61, 6.59, 4.88], [10.39, 0.22, 8.98], [2.24, 3.64, 0.92], [3.72, 7.81, 4.34], [3.91, 0.16, 4.38], [2.74, 7.26, 10.22], [0.73, 4.74, 8.4], [6.01, 9.87, 1.77], [2.08, 9.08, 7.37], [5.3, 2.9, 3.09], [5.28, 9.35, 7.55], [9.36, 9.04, 6.38], [10.65, 0.88, 2.58], [7.73, 6.01, 7.04], [10.44, 7.5, 0.71], [8.75, 2.25, 0.41]], "N": [[9.17, 4.54, 0.81], [7.6, 6.05, 2.38], [9.56, 7.54, 4.07], [7.68, 9.68, 4.01], [1.69, 8.07, 1.35], [9.42, 9.33, 1.86], [7.57, 10.91, 0.24], [2.74, 2.5, 7.23], [1.65, 10.56, 2.98], [4.6, 3.52, 9.31]], "O": [[0.34, 6.79, 9.69], [8.51, 1.28, 3.39], [9.97, 4.95, 3.47], [6.9, 0.6, 5.69], [2.75, 5.94, 8.43], [7.67, 5.63, 4.77], [6.47, 2.13, 10.59], [6.65, 8.49, 9.19], [3.75, 2.51, 4.66], [3.93, 9.28, 2.47], [1.88, 3.29, 9.74], [9.27, 2.38, 9.28], [10.17, 0.4, 0.32], [5.22, 4.98, 3.65], [3.8, 7.54, 6.63], [8.96, 7.36, 8.42], [7.18, 4.14, 8.5], [4.41, 2.99, 1.03], [5.2, 9.47, 5.18], [5.33, 5.65, 7.66], [10.94, 9.0, 8.12], [0.59, 5.6, 1.57], [2.28, 6.33, 3.47], [6.43, 4.61, 0.3], [7.21, 8.16, 6.27], [6.54, 0.55, 8.45], [3.5, 10.85, 6.65], [0.13, 6.67, 7.03], [1.28, 0.32, 7.99], [10.34, 10.07, 4.39], [8.08, 2.37, 6.97], [1.55, 8.79, 5.15], [9.19, 9.04, 10.27], [3.33, 4.9, 6.08], [8.82, 10.84, 7.4], [3.37, 1.12, 9.51], [1.38, 0.54, 5.4], [2.61, 10.5, 0.48], [5.99, 7.49, 3.94], [3.03, 5.76, 0.89], [0.15, 3.01, 1.92], [5.92, 0.67, 3.26], [5.12, 10.74, 10.64], [9.55, 4.52, 7.63], [5.3, 3.26, 6.69], [3.43, 9.33, 9.23], [8.0, 6.79, 10.81]], "Si": [[5.61, 4.07, 8.07], [5.41, 3.37, 10.84], [6.57, 8.71, 4.9], [9.25, 9.1, 3.47], [10.66, 7.44, 8.38], [2.22, 0.86, 6.84], [7.78, 5.45, 0.78], [8.82, 6.1, 3.63], [7.33, 0.43, 4.08], [7.6, 0.84, 7.14], [2.42, 9.55, 1.85], [2.02, 6.5, 1.9], [6.43, 5.94, 3.63], [3.76, 3.29, 6.05], [1.04, 10.17, 4.48], [3.76, 6.05, 7.21], [6.49, 0.53, 10.13], [8.64, 3.33, 8.16], [8.04, 7.98, 9.67], [3.1, 2.62, 8.95], [9.05, 10.21, 0.5], [10.42, 4.45, 1.92], [3.54, 10.64, 10.16]]}}, "density": {"method": "The volume that VASP's r²SCAN+rVV10 gave after the learned potential's quench.", "known_error": "It was 4% from the measured density (root mean square) in 45 oxide glasses and dense films.", "g_per_cm3": 2.73}, "thermal_conductivity": {"method": "Calculated by the harmonic theory of Allen and Feldman, in r²SCAN+rVV10 without spin, by our plane-wave PAW DFT code. That relaxed the cell's atoms again at its volume, to 0.003 eV/Å, and found its force constants by perturbation theory, at 500 eV and Γ. They were interpolated to 4×4×4 wavevectors, with the long-ranged forces of the Born charges. A mode's diffusivity sums its couplings to the others by the heat flux, and we gave that sum's delta function a Gaussian's standard deviation of 1.4 meV, which is four spacings of the lower half of the modes. The modes have Bose–Einstein statistics, and the structure is frozen at every temperature. Anharmonicity, the long free paths of sound waves, any electrons' heat and a film's interfaces are left out.", "known_error": "It usually reads low, and it failed its check on films. For about 55 bulk oxide glasses at room temperature, it gave a median 0.8 of the measured value, and 0.65 to 1.1 for eight in ten. About a quarter of those were measured as diffusivities, which we multiplied by our own heat capacities. For 19 oxide and nitride films the median was 0.8 too, but that range was 0.5 to 1.6, and it predicted the changes between one laboratory's films no better than assuming none. In–Zn and In–Ga–Zn oxides read 0.45 to 0.75, and no oxide of Hf or Zr could be checked. Other temperatures are nearly unchecked, and the cold values can be much lower still, as Si₃N₄'s was at 100 K.", "at_300_k_w_per_m_k": 0.807, "along_x_y_and_z_at_300_k_w_per_m_k": [0.783, 0.833, 0.805], "by_temperature_w_per_m_k": {"100 K": 0.417, "150 K": 0.576, "200 K": 0.681, "250 K": 0.754, "300 K": 0.807, "400 K": 0.877, "500 K": 0.92, "600 K": 0.947}}, "dielectric_response": {"method": "Perturbation theory in r²SCAN+rVV10 by our DFT code, on a shifted 2×2×2 mesh, with the ions' part from the harmonic modes at Γ. One soft mode can dominate that part in a cell.", "known_error": "These weren't themselves checked against measurements. In 356 oxide cells both constants were a median 2% above those of a method in VASP, whose static constant erred by about 25% against measured oxides. That one was 1.6 to 1.8 times too high for five of nine films with much La or Zr, and only 0.4 to 0.6 of the four highest measured constants, those of Nb₂O₅, SrTa₂O₆, LaLuO₃ and a bismuth borate.", "electronic_dielectric_constant": 2.79, "static_dielectric_constant": 7.35, "mean_born_charges_e": {"Ca": 2.35, "N": -2.16, "O": -1.83, "Si": 3.04}}, "run_times": ["r²SCAN+rVV10 relaxation, perturbation theory with a field and Allen–Feldman sums in our DFT code (96 atoms): 370 s on 16 vCPUs (AMD EPYC)."]}